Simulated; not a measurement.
{"fragment": "SiH", "formula": "SiH", "face": "Mo₃Si(110)", "about": "Part of a network of reactions for the thermal atomic layer deposition of Mo3Si on itself. The slab was cut from the crystal at rev-vdW-DF2's lattice (a = 4.891 Å), and is 6.7 Å thick, with its lowest 44% of atoms held and Si outermost. In rev-vdW-DF2 it had the lowest surface energy of 15 endings of 5 low-index faces that aren't polar, each in its smallest cell, at chemical potentials midway between those of the film's equilibria with its two neighbouring solids. In rev-vdW-DF2's tests of this slab with Cl, CO and an adatom, a finer k-mesh than the energies' moved an energy of adsorption by up to 0.008 eV (0.5%), a wider cell (where the site was the same) by 0.005 eV (0.3%), and more held layers by 0.05 eV (3.1%), where the percentages are of those energies' mean size.", "method": "Plane-wave PAW DFT. rev-vdW-DF2 made the structures and vibrations, from starts that learned potentials proposed, and r²SCAN+rVV10, optB88-vdW and RPBE are single points on those structures. optB88-vdW is close kin to rev-vdW-DF2, so their agreement shows little, and RPBE has no dispersion, so it binds large fragments too weakly. A star marks what is adsorbed. Each fragment is alone in its cell on a clean face, where a film that grows is crowded and rough. Energies are electronic, with no zero-point energy unless they say so. The slab is Mo48Si24, with its lowest 32 atoms held, in a cell of 1.35 nm² by 22.5 Å, with a dipole correction. Its k-mesh is 2×2 shifted for structures and 3×3 shifted for energies, which are extrapolated from a Gaussian smearing of 0.2 eV. Each energy had a search for lower electronic states. rev-vdW-DF2's also tested for a magnet, and the other methods have spin only where it found one. Free molecules and solids were relaxed in rev-vdW-DF2 too, in cells and meshes of their own, and each method has one cutoff for them and the slab. Atoms count as bonded within 1.22 times the sum of their covalent radii plus 0.1 Å, and hollows of different stacking aren't told apart. Wavenumbers are with the slab held still, so by the reduced mass the stretch of a bond to one of its atoms is too low, by up to about half where that atom is much the lighter.", "search": "The learned potential PET-MAD relaxed 32 starts, which were made by docking it at random sites. It then tried 16 changes to the lowest. Another learned potential relaxed 48 more starts. DFT relaxed 4 of the proposed structures.", "known_errors": ["Against 9 binding energies of H, O and small molecules on Ru, Rh and Ir, derived from measurements, the mean absolute error was 0.33 eV (29% of the mean size) in rev-vdW-DF2, 0.49 (43%) in r²SCAN+rVV10, 0.33 (29%) in optB88-vdW and 0.29 (25%) in RPBE. In rev-vdW-DF2, all of them were too strong. RPBE's error is mostly that of NH₃ and two alkanes, which it binds too weakly or not at all. In rev-vdW-DF2, 7 differences between them of over 0.2 eV (0.61 on average) were 25% off, and 100% had the right sign. So rev-vdW-DF2 missed our pass mark (0.2 eV and 25%, with differences under 50% off and 85% right in sign). Trends between faces are barely tested. No measured case had a halogen, a precursor or a large ligand, or was on Mo or a compound.", "A random 75 early fragments were searched again, about three times as hard and from another seed. In rev-vdW-DF2 that found a state over 0.1 eV lower (3% of a mean formation energy) in 6 of them, by at most 0.8 eV. The larger ones among them had had about 50 to 65 starts on PET-MAD, where later ones have 112."], "first_starts_that_became_something_else_on_PET-MAD": {"H* + Si*": 3}, "formation_energy_eV": {"reaction": "SiH4(g) → SiH* + 1.5 H2(g)", "rev-vdW-DF2": -0.68, "r²SCAN+rVV10": -0.7, "optB88-vdW": -0.55, "RPBE": -0.39, "range": "0.31 eV, 53% of their mean size (0.15 eV without RPBE)", "signs": "agree"}, "in_rev-vdW-DF2": {"bonded": "Si to 2 Mo and 2 Si", "bonds_to_the_slab_Å": {"Si1–Si(s)": [2.47, 2.47], "Si1–Mo(s)": [2.51, 2.52]}, "own_bonds_Å": {"Si1–H2": 1.5}, "bader_charge_e": -0.14, "bader_charges_e": {"Si1": 0.46, "H2": -0.6}, "work_function_eV": {"clean": 4.7, "with_it": 4.67}, "d_band_centre_of_the_bonded_atoms_when_clean_eV": -0.28, "largest_move_of_a_slab_atom_Å": 0.11, "wavenumbers_cm-1": "183 196 344 447 478 2117", "poses_and_their_eV_above_it_on_the_structures_mesh": [["Si to 2 Mo and 2 Si", 0.0], ["Si to 2 Mo and 1 Si; H to 1 Mo", 0.12], ["Si to 3 Mo and 3 Si", 0.19]], "structure_Å": "Si1 0.00 0.00 1.34; H2 0.00 0.01 2.84; Mo(s) 0.40 -1.57 -0.58; Mo(s) -0.40 1.57 -0.58; Si(s) -1.99 -0.64 0.03; Si(s) 1.99 0.65 0.03"}, "doubts": ["Some of these results are doubtful; see the notes after them."], "notes_on_the_results": {"doubts": ["In DFT 1 of its 4 starts didn't stay whole, and the lowest of those became H* + Si*, so this minimum may be a high and short-lived one, whose energy is no guide to how strongly the face binds it."]}, "run_times": ["a search for a fragment's poses with the learned potential PET-MAD (74 atoms): 130 s on 16 vCPUs (AMD EPYC).", "relaxations with a learned potential, and not DFT (74 atoms): 8 s on one shared H100.", "rev-vdW-DF2 relaxation of a slab, 5 runs (72 to 74 atoms): 31 to 106 s each on 16 vCPUs (AMD EPYC).", "rev-vdW-DF2 single point on a slab, with a search for lower electronic states, 3 runs (72 to 74 atoms): 19 to 364 s each on 16 vCPUs (AMD EPYC).", "r²SCAN+rVV10 single point on a slab, with a search for lower electronic states, 2 runs (72 to 74 atoms): 95 to 163 s each on 16 vCPUs (AMD EPYC).", "optB88-vdW single point on a slab, with a search for lower electronic states, 2 runs (72 to 74 atoms): 30 to 55 s each on 16 vCPUs (AMD EPYC).", "RPBE single point on a slab, with a search for lower electronic states, 2 runs (72 to 74 atoms): 32 to 39 s each on 16 vCPUs (AMD EPYC).", "rev-vdW-DF2 force constants of an adsorbate by finite differences in the DFT code (74 atoms): 209 s on 16 vCPUs (AMD EPYC)."]}